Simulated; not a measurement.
{"formula": "Sr8Ga2O", "space_group": "C2/m", "property": "orbital make-up of the electronic states", "method": {"name": "r²SCAN+rVV10, with Löwdin's projections of the states", "program": "our DFT code", "known_error": "In our tests on 61 crystals, our DFT code and VASP agreed within 0.05 eV on a centre and 1 point on a share nine times in ten, but another choice of orbitals often changes a share by 10 to 60% of itself, and typically moves a centre by 0.1 eV, or by 0.3 for an early metal's d and 0.7 for a metal's p."}, "notes": ["Our DFT code projects the states on free atoms' orbitals, made orthogonal by Löwdin's method, and our own script averages over energy, so counts and shares are approximate.", "A shell's centre is the mean energy of the middle 80% of its filled states, over all its element's atoms, and its marks are the means around their 10% and 90% points. Its count includes its share of the bonds, so a formally empty shell has one too.", "What a shell has below the lowest energy that is counted, as in the 2s bands of N, O and F, is left out, so its count can be short.", "Energies are from the Fermi level, and states are counted down to −12 eV, or −17 for Ga 4s. A shell may have gaps between its marks, so its centre is a mean and needn't be a level. Weight in a distant band can pull a mark far out, and the centre too.", "Densities of states are of both spins, and are converged to about 5%, except beside narrow peaks and in dips. Those at the Fermi level are averaged over about 0.1 eV, so beside a steep edge they take in its tail.", "The rest of the states lies in shells that aren't named, such as most elements' outer s, or in no orbital, as between the atoms. Most metals' empty p shells aren't projected on, so their neighbours' counts and shares take in part of that weight.", "The empty d shell of Sr is projected on for the shares, and not for the counts.", "The d shell of Sr is wide enough to take in part of the neighbours' states, so its weight at the Fermi level can be too high.", "The remaining notes are on the crystal's structure and ground state.", "r²SCAN+rVV10 can give a metal moments that are too large, or that the real one lacks, and can choose the wrong order."], "caution": "The crystal's structure or ground state is in some doubt; see the notes after the results.", "values": {"filled_shells": {"Ga 4s": {"electrons_per_atom": 1.4, "centre_eV": -5.9, "lower_mark_eV": -7.9, "upper_mark_eV": -2.6}, "Ga 4p": {"electrons_per_atom": 3.0, "centre_eV": -1.53, "lower_mark_eV": -4.9, "upper_mark_eV": -0.3}, "O 2p": {"electrons_per_atom": 5.4, "centre_eV": -4.15, "lower_mark_eV": -4.4, "upper_mark_eV": -3.6}}, "states_at_the_fermi_level_per_eV_per_atom": 0.49, "mean_states_per_eV_per_atom_in_ranges_from_the_fermi_level": {"−1.5 to 0 eV": 0.65, "−0.3 to 0 eV": 0.63, "0 to 0.3 eV": 0.75, "0 to 1.5 eV": 0.93}, "shares_at_the_fermi_level_percent": {"Sr 4d": 67, "Ga 4p": 16, "O 2p": 1, "Ga 4s": 1, "the rest": 16}, "states_at_the_fermi_level_per_eV_per_atom_of_its_element": {"Sr 4d": 0.45, "Ga 4s": 0.015, "Ga 4p": 0.42, "O 2p": 0.036}}, "structure": {"cell": {"a": 30.384, "b": 4.316, "c": 6.597, "beta": 97.62}, "sites": [["Sr", "4i", 0.0664, 0, 0.2638], ["Sr", "4i", 0.1613, 0, 0.8154], ["Sr", "4i", 0.3, 0, 0.6656], ["Sr", "4i", 0.4637, 0, 0.2022], ["Ga", "4i", 0.2579, 0, 0.112], ["O", "2a", 0, 0, 0]], "relaxed_in": "r²SCAN+rVV10", "starting_structure": "a calculated one from the Alexandria database"}, "ground_state": {"method": "r²SCAN+rVV10", "program": "our DFT code", "energy_above_hull_meV_per_atom": 95, "magnetic_order": "ferrimagnetic", "kind_of_order_is_decided_in_this_method": false}, "notes_on_the_results": {"notes": ["Within 1.5 eV of the Fermi level the density of states, per eV and atom and averaged over about 0.1 eV, is highest (1.16) at +0.75 eV. Within 1.5 eV of the Fermi level it is lowest (0.47) at −0.05 eV.", "The remaining notes are on the crystal's structure and ground state.", "The magnetic order is undecided, since the lowest states are too close to rank with confidence.", "In its magnetic order, a distortion shifts atoms by up to 0.03 Å, which is averaged out in the structure that is given."]}, "run_times": {"this_property": ["Our DFT code, r²SCAN+rVV10 single point with density of states, with its SCF unconverged, 4 runs (11 atoms, 2,250-point k-mesh for the density of states, spin-polarised): from 9.5 min (384 k-points) to 42 min (1,352 k-points) on 16 vCPUs (AMD EPYC), summing to 96 min.", "Our DFT code, r²SCAN+rVV10 single point with density of states, 4 runs (11 atoms, 2,250-point k-mesh for the density of states, spin-polarised): from 15 min (384 k-points) to 53 min (1,352 k-points) on 32 vCPUs, summing to 1.8 h.", "Together these used 84 vCPU-hours.", "Of these, the runs added for the analysis of the shells (methods run: r²SCAN+rVV10) used 36 vCPU-hours.", "Of these, the runs added for the analysis of the Fermi level (methods run: r²SCAN+rVV10) used 48 vCPU-hours.", "A calculation may also rest on runs that weren't added for it."]}}